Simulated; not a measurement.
{"formula": "Ba3Au", "space_group": "P4/mmm", "property": "optical response and colour of a metal", "method": {"name": "r²SCAN", "program": "dft", "known_error": "In our tests on 21 metals, its reflectance near 633 nm missed the measured one by 4 percentage points in the median, but by 19 to 28 in copper, TiN and AuAl₂, and in an earlier test by 38 in VN."}, "notes": ["The spectrum is that of independent particles, without local fields or spin–orbit coupling. The free electrons' damping isn't calculated, but taken as 0.1 eV. The transitions between bands are smeared by 0.1 eV, and their lifetimes, which would smooth peaks and dips, are left out.", "A reflectance is a flat surface's at normal incidence, and the colour is that of its mirror reflection in daylight. They and ε are means over polarisations. The film is free-standing and has that mean ε, and the sunlight is AM1.5G. The sphere is far smaller than the wavelength, and a value for a range is a mean over photon energy. The dip is the lowest clear local minimum from 390 to 750 nm, and its place is only rough.", "r²SCAN puts the filled d bands of Au too high, so any transitions from them begin too low, in a true metal by some tenths of an eV. These are the figures of the magnetic order that is given, and can change much with that order. The plasma energy and colour can be far off if the moments are false.", "The lowest plasmon is taken as the first energy at which ε₁ rises through zero with an ε₂ under 2, or under 5 if that zero is sharp. The strongest peak of energy loss can lie far higher."], "caution": "The crystal's structure or ground state is in some doubt; see the notes after the results.", "structure": {"cell": {"a": 4.114, "c": 11.185}, "sites": [["Ba", "1a", 0, 0, 0], ["Ba", "2h", 0.5, 0.5, 0.3336], ["Au", "1b", 0, 0, 0.5]], "relaxed_in": "r²SCAN", "starting_structure": "a calculated one from the Alexandria database"}, "values": {"unscreened_plasma_energy_of_free_electrons_eV": 2.78, "least_unscreened_plasma_energy_over_polarisations_eV": 2.52, "polarisation_of_plasmon_and_onset": "across c", "lowest_plasmon_eV": 7.91, "interband_onset_eV": null, "reflectance_percent": {"450 nm": 45, "550 nm": 57, "633 nm": 56, "650 nm": 54}, "permittivity_at_633_nm": {"ε1": -5.2, "ε2": 12}, "dip_in_reflectance": {"wavelength_nm": 740, "reflectance_percent": 49}, "interband_ε2": {"0.5 eV": 40, "0.75 eV": 27, "1 eV": 21, "1.25 eV": 19, "1.5 eV": 11, "2 eV": 11, "3 eV": 3.7, "5 eV": 3.4}, "plasmonic_quality_−ε1/ε2_at_633_nm": 0.44, "colour_CIELAB": {"L*": 79, "a*": -2, "b*": 12, "C*": 12}, "sunlight_absorbed_by_an_opaque_piece_percent": 46, "daylight_through_a_10_nm_film_percent": 48, "width_of_hyperbolic_range_eV": 0.0, "absorption_of_a_small_sphere_in_water_um2_per_um3": {"400 to 700 nm": 44, "700 to 1350 nm": 9.8}, "mean_interband_ε2_from_800_to_2500_nm": 22}, "ground_state": {"method": "r²SCAN", "program": "dft", "energy_above_hull_meV_per_atom": 41, "magnetic_order": "ferromagnetic"}, "notes_on_the_results": {"notes": ["The free electrons' plasma energy is 2.78 eV (2.9 across c and 2.5 along c). The plasmon is given for light polarised across c, where the crystal conducts best. That polarisation's ε₁ first rises through zero at 3.37 eV, but with an ε₂ of 3.5 that is too damped to count as a plasmon. With such a loss a zero counts only if its width is under a fifth of its energy, and this one's width is 2.13 eV. The lowest zero that is sharp, or has little loss, is the plasmon at 7.91 eV. By axis, the lowest plasmons are: 7.91 eV (a zero at 3.37 eV is too damped) across c and 6.36 eV (a zero at 3.57 eV is too damped) along c.", "For light polarised across c, the ε₂ of the transitions between bands is already over 1 at 0.3 eV, the lowest energy that is looked at, so no onset is given. A clear window, in which it stays under 1 just above the plasmon, is looked for only where the plasmon lies under 5 eV.", "At 633 nm, depending on the polarisation, it reflects 57% across c and 54% along c, a contrast of 4 points by the unrounded values.", "Between 0.5 and 5 eV, a small sphere of it in water absorbs with its most prominent peak at 2.80 eV, where its cross-section for each volume is 68 μm² per μm³ and ε is −2.2 + 3.6i for the polarisation that absorbs most. The sphere's plasmon needs ε₁ near −3.5 and a small ε₂.", "From 3.68 eV to 4.51 eV, ε₁ is negative for one polarisation and positive for another, and that is the widest of several such stretches. But to count as hyperbolic it has to be larger in size than ε₂ in both, and no such range is 0.05 eV wide. Within that stretch it comes nearest at 4.16 eV, where ε is −0.47 + 3.3i across c and 2.0 + 3.4i along c.", "The remaining notes are on the crystal's structure and ground state.", "The crystal lies 41 meV per atom above another structure of this formula, one from our own calculations in space group P6_322.", "DFT often gives a metal weak moments that the real one lacks, so this one's may not be real."]}, "run_times": {"this_property": ["r²SCAN single point with independent-particle optics (4 atoms, 1,152 k-points, 92 bands, k·p interpolation between the k-points, spin-polarised): 2.6 min on 4 vCPUs (Intel Xeon)."]}}